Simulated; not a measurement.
{"formula": "Ba3In4O9", "space_group": "R32", "property": "surface energy and band edges", "of": {"face": "(1 0 -1 1)", "termination": "2 O, with Ba at 0.19 Å beneath it as cut"}, "method": {"name": "r²SCAN on a slab, with HSE06 for the band edges that are marked so", "program": "dft", "known_error": "In our tests on ten faces, ionisation energies were on average 0.4 eV off in HSE06 and 0.8 in r²SCAN, and up to 1.1 and 1.7 too low (MgO), and seven faces' affinities 0.3 and 0.4 eV off on average, and up to 0.9 and 1.2; the surface energy is untested."}, "notes": ["The band edges are the crystal's own, and leave out the face's states in the gap.", "The cut breaks 16.2 Ba–O (2.72 to 3.20 Å) and 12.2 In–O (2.13 to 2.28 Å) bonds per nm², for the two new faces together.", "The slab is bare and stoichiometric. A learned potential (PET-OMat) chose its cut and starting positions, from which r²SCAN relaxed it, with its middle held. A reconstruction may have been missed.", "The remaining notes are on the crystal's structure and ground state.", "The gap of an oxide of Zn, Cd, In or tetravalent Sn in r²SCAN is often half the real one."], "structure": {"cell": {"a": 5.91, "c": 24.476}, "sites": [["Ba", "3a", 0, 0, 0], ["Ba", "6c", 0, 0, 0.4196], ["In", "6c", 0, 0, 0.1593], ["In", "6c", 0, 0, 0.2822], ["O", "9d", 0.4595, 0, 0], ["O", "18f", 0.0129, 0.5396, 0.4434]], "relaxed_in": "r²SCAN", "starting_structure": "a calculated one, made by putting other elements into a structure from the Materials Project or the Crystallography Open Database and relaxing it with the learned potential PET-OMat", "slab": {"atoms": 64, "thickness_A": 20.0, "surface_cell": {"a": 5.91, "b": 8.84, "gamma": 109.5}}}, "values": {"surface_energy_J_per_m2": 1.1, "ionisation_energy_eV": 5.15, "electron_affinity_eV": 2.89, "ionisation_energy_hse06_eV": 5.76, "electron_affinity_hse06_eV": 2.68, "gap_at_face_eV": 2.14, "empty_surface_states_below_conduction_bottom_eV": 0.12, "tensile_surface_stress_averaged_over_directions_N_per_m": 0.9, "outer_atoms_move_out_from_slab_middle_A": {"O": {"least": -0.3, "greatest": 0.17}}}, "ground_state": {"method": "r²SCAN", "program": "dft", "energy_above_hull_meV_per_atom": 18, "magnetic_order": "none"}, "run_times": {"this_property": ["The learned potential PET-OMat, first guess at the structure, which DFT may not use (16 atoms): 7 s on 4 vCPUs (AMD EPYC).", "The learned potential PET-OMat, screening and relaxations of candidate slabs, 4 runs: from 1.9 min (at most 128 atoms, 1 face) to 11 min (at most 128 atoms, 14 faces) on 16 vCPUs, summing to 18 min.", "r²SCAN single point, 13 runs (cell with vacuum): from 22 s (48 atoms, 9 k-points) to 3.7 min (160 atoms, 8 k-points) on 16 vCPUs, summing to 15 min.", "r²SCAN single point, 5 runs: from 24 s (16 atoms, 72 k-points) to 60 s (48 atoms, 12 k-points, cell with vacuum) on 4 vCPUs, summing to 3.4 min.", "r²SCAN relaxation in a fixed cell (48 atoms, 6 k-points, cell with vacuum, 7 steps): 5 s on one H100 GPU.", "r²SCAN relaxation in a fixed cell, 7 runs (cell with vacuum): from 33 s (48 atoms, 9 k-points, 6 steps) to 3.1 min (160 atoms, 3 k-points, 9 steps) on 16 vCPUs (AMD EPYC), summing to 10 min.", "r²SCAN single point with band energies, 4 runs (cell with vacuum): from 2.3 min (64 atoms, 16 k-points, bands at 26 k-points) to 8.7 min (160 atoms, 8 k-points, bands at 18 k-points) on 16 vCPUs (AMD EPYC), summing to 18 min.", "r²SCAN single point with band energies, 2 runs (16 atoms, bands at 1 k-point): 10 s (36 k-points) and 12 s (49 k-points) on 4 vCPUs (AMD EPYC).", "HSE06 single point with band energies (16 atoms, 49 k-points, bands at 2 k-points): 26 s on 16 vCPUs (AMD EPYC).", "HSE06 single point, 3 runs (cell with vacuum): from 18 min (48 atoms, 6 k-points) to 52 min (80 atoms, 3 k-points) on 16 vCPUs (AMD EPYC), summing to 1.8 h.", "HSE06 single point (96 atoms, 3 k-points, cell with vacuum): 95 min on 32 vCPUs (AMD EPYC).", "Together these used 97 vCPU-hours and 5 s of an H100.", "These runs were for 4 cuts of its faces together."]}}